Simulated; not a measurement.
{"formula": "Na2Ru(NO)(NO2)4(OH)·2H2O", "space_group": "C2/m", "property": "electric field gradients and quadrupole couplings", "method": {"name": "r²SCAN", "program": "dft", "known_error": "In our tests on 74 crystals, 83 quadrupole couplings of various elements lay typically 10% from the measured ones, and within 25% four times in five, though small ones can be far off."}, "notes": ["The gradients are for atoms at rest. Vzz is the tensor's principal value of largest size. A coupling is the size of eQVzz/h, for the isotope's tabulated quadrupole moment Q (Stone, IAEA, INDC(NDS)-0833, 2021). A site's number counts its element's sites in the structure's order.", "Our tests had no ²H, and no ¹⁴N in a molecule. Where water or a CH₃, NH₃ or NH₄ group turns, a measured coupling is an average, and can be far smaller.", "The remaining notes are on the crystal's structure and ground state.", "The gap in r²SCAN is typically 20 to 30% too narrow, by our tests."], "caution": "Some of these results are doubtful; see the notes after them.", "values": {"sites": {"Na1": {"Vzz_1e21_V_per_m2": 0.76, "asymmetry": 0.86, "Vzz_axis": "at 86° to its shortest bond (to O)", "isotope": "23Na", "quadrupole_coupling_size_MHz": 1.91, "highest_NQR_line_MHz": 1.07}, "Na2": {"Vzz_1e21_V_per_m2": 0.3, "asymmetry": 0.5, "Vzz_axis": "along a", "isotope": "23Na", "quadrupole_coupling_size_MHz": 0.765, "highest_NQR_line_MHz": 0.398}, "Ru": {"Vzz_1e21_V_per_m2": -1.11, "asymmetry": 0.77, "isotope": "101Ru", "quadrupole_coupling_size_MHz": 12.3, "highest_NQR_line_MHz": 3.38}, "N1": {"Vzz_1e21_V_per_m2": -3.31, "asymmetry": 0.7, "isotope": "14N", "quadrupole_coupling_size_MHz": 1.64, "highest_NQR_line_MHz": 1.52}, "N2": {"Vzz_1e21_V_per_m2": -7.16, "asymmetry": 0.25, "isotope": "14N", "quadrupole_coupling_size_MHz": 3.54, "highest_NQR_line_MHz": 2.87}, "N3": {"Vzz_1e21_V_per_m2": -7.11, "asymmetry": 0.23, "isotope": "14N", "quadrupole_coupling_size_MHz": 3.52, "highest_NQR_line_MHz": 2.84}, "H1": {"Vzz_1e21_V_per_m2": 4.1, "asymmetry": 0.08, "isotope": "2H", "quadrupole_coupling_size_MHz": 0.283, "highest_NQR_line_MHz": 0.218}, "H2": {"Vzz_1e21_V_per_m2": 4.26, "asymmetry": 0.1, "isotope": "2H", "quadrupole_coupling_size_MHz": 0.294, "highest_NQR_line_MHz": 0.229}, "H3": {"Vzz_1e21_V_per_m2": 4.07, "asymmetry": 0.1, "isotope": "2H", "quadrupole_coupling_size_MHz": 0.281, "highest_NQR_line_MHz": 0.218}, "O1": {"Vzz_1e21_V_per_m2": 10.9, "asymmetry": 0.88, "isotope": "17O", "quadrupole_coupling_size_MHz": 6.76, "highest_NQR_line_MHz": 1.82}, "O2": {"Vzz_1e21_V_per_m2": 7.49, "asymmetry": 0.37, "isotope": "17O", "quadrupole_coupling_size_MHz": 4.63, "highest_NQR_line_MHz": 1.35}, "O3": {"Vzz_1e21_V_per_m2": -14.8, "asymmetry": 0.83, "isotope": "17O", "quadrupole_coupling_size_MHz": 9.14, "highest_NQR_line_MHz": 2.48}, "O4": {"Vzz_1e21_V_per_m2": -20.4, "asymmetry": 0.6, "isotope": "17O", "quadrupole_coupling_size_MHz": 12.6, "highest_NQR_line_MHz": 3.57}, "O5": {"Vzz_1e21_V_per_m2": -21.1, "asymmetry": 0.55, "isotope": "17O", "quadrupole_coupling_size_MHz": 13.1, "highest_NQR_line_MHz": 3.72}, "O6": {"Vzz_1e21_V_per_m2": -20.2, "asymmetry": 0.7, "isotope": "17O", "quadrupole_coupling_size_MHz": 12.5, "highest_NQR_line_MHz": 3.47}, "O7": {"Vzz_1e21_V_per_m2": -19.8, "asymmetry": 0.74, "isotope": "17O", "quadrupole_coupling_size_MHz": 12.2, "highest_NQR_line_MHz": 3.38}}}, "structure": {"cell": {"a": 12.622, "b": 14.349, "c": 7.517, "beta": 121.33}, "sites": [["Na", "4e", 0.25, 0.25, 0], ["Na", "4g", 0, 0.1086, 0], ["Ru", "4i", 0.2654, 0, 0.5031], ["N", "4i", 0.4245, 0, 0.689], ["N", "8j", 0.2142, 0.3946, 0.6706], ["N", "8j", 0.2306, 0.1029, 0.6655], ["H", "4i", 0.0418, 0, 0.3621], ["H", "8j", 0.0163, 0.2093, 0.686], ["H", "8j", 0.0428, 0.2794, 0.2364], ["O", "4i", 0.0881, 0, 0.2919], ["O", "4i", 0.4723, 0, 0.1859], ["O", "8j", 0.0173, 0.2294, 0.8094], ["O", "8j", 0.1268, 0.1077, 0.6418], ["O", "8j", 0.1326, 0.3359, 0.5796], ["O", "8j", 0.1859, 0.3432, 0.2135], ["O", "8j", 0.2164, 0.1087, 0.1374]], "relaxed_in": "r²SCAN", "starting_structure": "a measured one from the Crystallography Open Database"}, "ground_state": {"method": "r²SCAN", "program": "dft", "energy_above_hull_meV_per_atom": 85, "magnetic_order": "none"}, "notes_on_the_results": {"notes": ["Where the asymmetry is near 1, Vzz's sign and axis say little."]}, "run_times": {"this_property": ["r²SCAN single point with electric field gradients (50 atoms, 75 k-points): 20 s on 16 vCPUs (AMD EPYC)."]}}